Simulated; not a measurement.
{"formula": "C2H3InO5", "space_group": "I-42d", "property": "refractive index and optical absorption", "method": {"name": "r²SCAN+rVV10 by independent particles, moved to HSE06's gap, without excitons, local fields, phonons or spin–orbit coupling", "program": "dft", "known_error": "In our tests on 54 crystals with direct gaps over 1.2 eV, it missed the refractive index measured below the gap by 3% on average, while Abbe numbers were about a quarter too high, and absorption near the edge was often only half the measured."}, "notes": ["The onsets share the error of HSE06's gap. In our tests on 19 crystals other than halides to which it gave over 6 eV, HSE06 missed the measured gap, mostly an edge of absorption, by 0.65 eV on average, and was usually too narrow.", "The remaining notes are on the crystal's structure and ground state.", "The gap in r²SCAN+rVV10 is typically 20 to 30% too narrow, by our tests."], "values": {"refractive_index_at_long_wavelengths": 1.63, "electronic_permittivity": 2.65, "refractive_index_at_589_nm": 1.64, "refractive_index_at_589_nm_by_polarisation": {"across c": 1.62, "along c": 1.69}, "birefringence_at_long_wavelengths": 0.068, "birefringence_at_589_nm": 0.072, "abbe_number": 52, "onset_of_direct_absorption_at_1_per_μm_eV": 6.47, "onset_above_band_gap_eV": 0.17, "onset_of_direct_absorption_at_10_per_μm_eV": 6.77, "direct_absorption_at_589_nm_per_μm": 0, "efficiency_of_an_ideal_solar_cell_0.5_μm_thick_by_direct_absorption_percent": 0.0}, "structure": {"cell": {"a": 12.297, "c": 6.15}, "sites": [["In", "8d", 0.1444, 0.25, 0.125], ["H", "8d", 0.8804, 0.25, 0.125], ["H", "16e", 0.0624, 0.1238, 0.6654], ["C", "16e", 0.0093, 0.6436, 0.4856], ["O", "8d", 0.8013, 0.25, 0.125], ["O", "16e", 0.0025, 0.1869, 0.9482], ["O", "16e", 0.1009, 0.6213, 0.5656]], "relaxed_in": "r²SCAN+rVV10", "starting_structure": "a measured one from the Crystallography Open Database"}, "ground_state": {"method": "r²SCAN+rVV10", "program": "dft", "energy_above_hull_meV_per_atom": 96, "magnetic_order": "none"}, "notes_on_the_results": {"notes": ["Every transition is moved up by 1.25 eV, which makes the least direct gap 6.36 eV, as in HSE06. The band gap in HSE06 is 6.31 eV, and without phonons nothing is absorbed between the two.", "The transition across r²SCAN+rVV10's least direct gap, at Γ, is forbidden or nearly so: its Kane energy 2|p|²/m is under 0.01 eV. The first transition at that point whose mean Kane energy is 1 eV or more lies 0.44 eV higher.", "The polarisations' onsets lie close together: their spread, from where one reaches 1 per μm to where all do, is 0.02 eV.", "Up to 13 eV, the mean ε₂, smoothed by 0.1 eV, has peaks of 4.0 at 7.7 eV, 3.0 at 8.6 eV and 2.2 at 11.0 eV."]}, "run_times": {"this_property": ["HSE06 single point with band energies (44 atoms, 3×3×3 k-mesh, bands at 6 k-points): 68 s on 16 vCPUs (AMD EPYC).", "r²SCAN+rVV10 single point with independent-particle optics (44 atoms, 45 k-points, 218 bands, k·p interpolation between the k-points): 33 s on 16 vCPUs (AMD EPYC).", "r²SCAN+rVV10 single point with independent-particle optics (44 atoms, 45 k-points, 1 k-point for the optics, 74 empty bands): 28 s on 16 vCPUs (AMD EPYC).", "Together these used 34 vCPU-minutes."]}}